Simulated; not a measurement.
{"formula": "Ce5Sm3N8", "space_group": "R-3m", "property": "magnetic ground state among collinear orders", "method": {"name": "r²SCAN", "program": "our DFT code", "known_error": "On compounds of Ce, Yb and the actinides in our tests, it told rightly whether a magnet has a net moment or is an antiferromagnet in 29 of 41, and gave moments to 30 of 43 that have no magnetic order. Its competing phases and elements may have used any of our builds. Put on one zero, their energies agreed within 0.13 meV per atom in nine of ten, but about one magnetic run in fifty ended in another state."}, "notes": ["The moments are spins alone, and a site's is that within a sphere whose radius is about 0.4 of its atom's shortest bond.", "A label such as Ce1 counts that element's sites, in the structure's order.", "Sm is calculated as trivalent, with its 4f electrons held in the core, so their moment and levels are left out. Its PAW file is pslibrary's, regenerated with an added f projector that was set by agreement with VASP.", "r²SCAN leaves the 4f electron of trivalent Ce at the Fermi level, which can make an insulator a metal. A partly filled 4f shell has several states in r²SCAN, and a calculation can end in one that is up to 0.1 eV per atom above the lowest.", "r²SCAN can give a metal moments that are too large, or that the real one lacks, and can choose the wrong order.", "The moment on Ce is the spin alone, without the orbital moment, which opposes the spin and is usually larger."], "caution": "Some of these results are doubtful; see the notes after them.", "values": {"magnetic_order_without_the_4f_moments_of_Sm": "antiferromagnetic", "kind_of_order_is_decided_in_this_method": false, "net_moment_without_the_4f_moments_of_Sm_μB_per_formula_unit": 0.0, "site_moments_without_the_4f_moments_of_Sm_μB": {"Ce1": [0.57, -0.57], "Ce2": [0.59, -0.59], "Ce3": [0.5, -0.5], "N2": [0.03, -0.03]}, "list_of_orders": [{"order": "parallel spins", "energy_meV_per_magnetic_atom": 0}, {"order": "the ground state's order (spins opposed in none of the Ce2–Ce3 pairs at 3.58 Å, half of the Ce1–Ce3 pairs at 3.58 Å and half of the Ce1–Ce2 pairs at 5.07 Å)", "energy_meV_per_magnetic_atom": 2.6}, {"order": "spins opposed in none of the Ce2–Ce3 pairs at 3.58 Å, all of the Ce1–Ce3 pairs at 3.58 Å and all of the Ce1–Ce2 pairs at 5.07 Å", "energy_meV_per_magnetic_atom": 7.5}]}, "structure": {"cell": {"a": 7.163, "c": 17.557}, "sites": [["Ce", "3a", 0, 0, 0], ["Ce", "3b", 0, 0, 0.5], ["Ce", "9d", 0.5, 0, 0.5], ["Sm", "9e", 0.5, 0, 0], ["N", "6c", 0, 0, 0.2479], ["N", "18h", 0.1656, 0.8344, 0.0842]], "relaxed_in": "r²SCAN", "starting_structure": "a calculated one from the Alexandria database"}, "ground_state": {"method": "r²SCAN", "program": "our DFT code", "energy_above_hull_meV_per_atom": 2}, "notes_on_the_results": {"notes": ["By their coarse meshes of k-points, the list's energies can be several meV off.", "The magnetic order is undecided, since the lowest states are too close to rank with confidence. One of them has a net moment of 3.2 μB per formula unit, and the values are for another. Spins are opposed in half of the Ce1–Ce3 pairs at 3.58 Å and in half of the Ce1–Ce2 pairs at 5.07 Å. The spins form (001) layers 2.9 Å apart, two up and two down. The pairs that N bridges at over 140° are Ce–N–Ce at 5.07 Å (179°), half opposed.", "This is the lowest state found from 16 collinear starts. The list's distances and energies, per Ce, are from rougher runs with fewer k-points, on the structure relaxed from parallel spins. With the full k-points, and relaxed only where that promised a gain, this state lies 0.3 meV per Ce below parallel spins. Relaxing this order promised next to no gain, so its structure is the one to which the parallel start relaxed. The list leaves out further states, from +9.3 up."]}}